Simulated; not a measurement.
{"formula": "LaBiOSe2", "space_group": "P4/nmm", "property": "a calculation that gave no result", "of": {"calculation": "band gap's change with temperature"}, "method": {"name": "the non-adiabatic theory of Allen, Heine and Cardona, with r²SCAN's electrons and harmonic phonons from displaced atoms in a supercell", "program": "VASP 6.6.1, and our DFT code for the ground state and the response to a field"}, "notes": ["The remaining notes are on the crystal's structure and ground state.", "The ground state's two gaps alone don't show whether spin–orbit coupling has inverted the bands.", "Without spin–orbit coupling, the gap in r²SCAN+rVV10 of a compound of Pb, Bi or Po can be far wider than the real one, as it is in PbTe and Bi₂Te₃.", "With spin–orbit coupling a gap in r²SCAN+rVV10 is usually too narrow, unless the bands are inverted, so it needn't be nearer the real one than the gap without."], "structure": {"origin_choice": 2, "cell": {"a": 4.122, "c": 14.644}, "sites": [["La", "2c", 0.25, 0.25, 0.0829], ["Bi", "2c", 0.25, 0.25, 0.6328], ["O", "2a", 0.75, 0.25, 0], ["Se", "2c", 0.25, 0.25, 0.3978], ["Se", "2c", 0.25, 0.25, 0.8121]], "relaxed_in": "r²SCAN+rVV10", "starting_structure": "a calculated one from the Materials Project"}, "ground_state": {"method": "r²SCAN+rVV10", "program": "our DFT code", "energy_above_hull_meV_per_atom": 0, "magnetic_order": "none"}, "notes_on_the_results": {"notes": ["In VASP's runs for the vibrations, its electrons didn't reach self-consistency within our tolerance and number of steps."]}, "run_times": {"this_calculation": ["Our DFT code, r²SCAN single point (10 atoms, 128 k-points): 13 s on 4 vCPUs (AMD EPYC).", "Our DFT code, r²SCAN DFPT permittivity and Born charges with their ground state (10 atoms, 128 k-points, 432-point k-mesh for the density and further k-points of its own for the field's response): 51 s on 16 vCPUs (AMD EPYC).", "The learned potential PET-MAD, relaxation, and quasi-harmonic phonons in supercells (10-atom unit cell): 3.3 min on 4 vCPUs (AMD EPYC).", "Our DFT code, r²SCAN+rVV10 single point, 4 runs (10 atoms, 243 k-points): 14 to 15 s each on 4 vCPUs (AMD EPYC), summing to 58 s.", "Our DFT code, r²SCAN+rVV10 single point with band energies, 4 runs (10 atoms, 128 k-points, bands at 33 k-points): 17 to 18 s each on 4 vCPUs (AMD EPYC), summing to 69 s."]}}